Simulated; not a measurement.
{"formula": "AgBi3", "space_group": "Imm2", "property": "one free layer's structure and bands, and the energy to peel it off the crystal", "method": {"name": "r²SCAN+rVV10", "program": "dft", "known_error": "In our tests its exfoliation energies lay within the wide scatter of measurements for three crystals and 35% under the one measurement for a fourth, and of gapless layers only graphene has been compared, whose work function it put 0.3 eV too low."}, "notes": ["The layer's values leave out spin–orbit coupling.", "The layer was relaxed with about 14 Å of vacuum between its images, keeping its symmetry, and wasn't tested for distortions or unstable vibrations. Its cell is converged to about 0.3% by its stress, with any steps made between relaxations in fixed cells.", "The space group and the ground state are the bulk crystal's, as are the sizes of the errors in the later notes, though their warnings about the method hold for the layer too."], "caution": "Some of these results are doubtful; see the notes after them.", "structure": {"free_layer": {"layer_group_in_its_standard_setting": "pm2m", "cell": {"a": 3.265, "b": 5.647, "gamma": 90.0}, "columns": ["element", "x", "y", "height_Å"], "atoms": [["Ag", 0.0, 0.2223, 0.0], ["Bi", 0.5, 0.3834, -2.272], ["Bi", 0.5, 0.7538, 0.0], ["Bi", 0.5, 0.3834, 2.272]], "relaxed_in": "r²SCAN+rVV10"}, "bulk_crystal": {"cell": {"a": 3.358, "b": 12.575, "c": 5.449}, "sites": [["Ag", "2a", 0, 0, 0], ["Bi", "2b", 0, 0.5, 0.0337], ["Bi", "4d", 0, 0.3113, 0.6383]], "relaxed_in": "r²SCAN+rVV10", "starting_structure": "a calculated one from the Alexandria database"}}, "values": {"exfoliation_energy_meV_per_Å2": 50.3, "exfoliation_energy_meV_per_atom": 230, "exfoliation_energy_from_a_better_stacking_meV_per_Å2": 54.8, "layer_band_gap_eV": 0.0, "layer_states_at_fermi_level_per_eV_per_atom": 0.55, "layer_work_function_eV": 4.0, "layer_magnetic_order": "none", "layer_thickness_between_outermost_nuclei_Å": 4.54, "layer_strain_when_freed_percent": {"least": -2.8, "greatest": 3.6}, "layer_spacing_in_the_crystal_Å": 6.29, "shortest_contact_between_layers_Å": 3.55}, "ground_state": {"method": "r²SCAN+rVV10", "program": "dft", "energy_above_hull_meV_per_atom": 164, "magnetic_order": "none"}, "notes_on_the_results": {"notes": ["By an estimate from runs of rigid layers, the crystal would gain 4.5 meV/Å² by sliding its layers to another stacking.", "The shortest contact between the crystal's layers is Bi–Bi, which may be partly a chemical bond, unlike those in the van der Waals crystals of our tests.", "The remaining notes are on the crystal's structure and ground state.", "Spin–orbit coupling takes the ground state's density of states at the Fermi level from 0.43 to 0.52 per eV per atom."]}, "run_times": {"this_property": ["r²SCAN+rVV10 single point, 20 runs (4 atoms, 1,870 k-points): 27 to 49 s each on 16 vCPUs, summing to 11 min.", "r²SCAN+rVV10 single point, 4 runs (4 atoms, 170 k-points, cell with vacuum): from 23 s to 67 s (spin-polarised) on 4 vCPUs (AMD EPYC), summing to 2.7 min.", "r²SCAN+rVV10 relaxation in a fixed cell, 9 runs (4 atoms, 170 k-points, cell with vacuum): from 10 s to 17 s (both of those: 5 steps) on 16 vCPUs (AMD EPYC), summing to 1.9 min.", "r²SCAN+rVV10 single point with band energies (4 atoms, 170 k-points, bands at 142 k-points, cell with vacuum): 17 s on 16 vCPUs (AMD EPYC).", "Together these used 3.8 vCPU-hours."]}}